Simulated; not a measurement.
{"subject": "Segregation of Mo in place of Al to the coincidence interface of RuAl(110) with O-terminated α-quartz SiO2(0001)", "series": ["Guests in place of Al at the coincidence interface of RuAl(110) with O-terminated α-quartz SiO2(0001), in which the guest changes", "Mo in place of Al at the interfaces of RuAl (CsCl type), in which the other material or the faces that meet changes"], "method": "Plane-wave PAW r²SCAN, at a cutoff of 540 eV, with no spin–orbit coupling, zero-point energy or entropy. The periodic cell has 234 sites and one guest for every 1.26 nm² of the interface, 8.4 Å from its images. Its size is fixed, and its second interface, whose atoms are held, is 13.8 Å away across the RuAl. The learned potential PET-MAD proposed forms at the interface from 77 starts. r²SCAN relaxed 7 of those forms, mostly the likeliest to be lowest. The perfect crystal, in a cell of 128 sites, was searched likewise. Throughout, the perfect crystal included, the guest replaces one Al atom. It may prefer another sort of site, which isn't compared here. A guest beside a vacancy wasn't tried, and a large one may lie lower there. Nor was it tried on the sites of the SiO2 or inside that, where it may lie lower. Relaxations ran to 0.015 eV/Å, looser than the program's default, on 3 k-points with a Gaussian smearing of 0.25 eV. Each energy is a single point on 19 k-points, at a smearing of 0.15 eV, with a search for lower electronic states, extrapolated to no smearing. In those the program solves a few k-points and interpolates to the rest, which isn't its default, and the search's trials take a coarser mesh. The other cells' meshes are about as dense. The other methods are such single points on r²SCAN's lowest structures, scaled to their own volume of RuAl: PBEsol (510 eV, lengths × 0.9975) and RPBE (510 eV, lengths × 1.0131). Neighbours are an element's atoms up to 1.25 times as far as its nearest. A segregation energy is a form's energy less that of the guest's lowest form in the perfect crystal, so a negative one means that the interface binds it. Whether the guest would dissolve or precipitate isn't tested.", "known_errors": "In our tests on 6 cases at interfaces, twice the area moved the lowest segregation energy by 0.04 eV on average (8% of the mean size, and at most 0.11 eV), and the change in the work of separation by 0.07 eV on average (8% of the mean size, and at most 0.18 eV). Harder searches on other potentials found a form over 0.05 eV lower, in the bulk or at the interface, in none of 20 random cases, and on the faces in 4 of 20. None of those tests had a compound wire or SiO2. ", "lab_check": "Too few measurements could be compared to pass or fail our segregation energies at interfaces. Against the only one, a loosely measured enthalpy at Al's interface with Al₂O₃, r²SCAN bound the guest too weakly, by 57% of the measured size.", "clean_interface": {"method": "r²SCAN", "surface_cells_of_wire_and_partner": [10, 6], "angle_between_their_shortest_lattice_vectors_deg": 0.0, "wire_strain_percent": 0, "partner_principal_strains_percent": [1.1, -1.0], "wire_thickness_A": 13.8, "partner_thickness_A": 10.7, "wire_atoms_in_a_full_layer": 20, "wire_atoms_added_at_the_interface": 12, "wires_outer_layers": [{"atoms": 12, "spacing_from_the_partners_first_layer_A": 1.12}], "pairs_across_the_interface": {"Al-O": {"shortest_A": 1.73, "within_2.24_A": {"pairs_per_nm2": 15.1, "mean_A": 1.89}}, "Al-Si": {"shortest_A": 2.64, "within_2.78_A": {"pairs_per_nm2": 0.8, "mean_A": 2.64}}, "Ru-O": {"shortest_A": 2.17, "within_2.54_A": {"pairs_per_nm2": 1.6, "mean_A": 2.18}}, "Ru-Si": {"shortest_A": 3.04, "within_3.08_A": {"pairs_per_nm2": 0.8, "mean_A": 3.04}}}, "work_of_separation_J_m2": 6.27, "parted_face": "The faces keep the interface's own arrangement or number of atoms, so they aren't both perfect.", "work_of_adhesion_against_a_perfect_face_J_m2": 5.44, "work_of_parting_one_layer_within_the_wire_J_m2": 3.55, "bonds_that_the_partners_bare_face_formed_A": {"O-O": [1.61, 1.61, 1.61, 1.61, 1.61, 1.62]}, "partner": "Every layer of it has distorted, by 0.17 to 1.03 Å.", "doubts": ["Some of these results are doubtful; see the notes after them."], "found_by": "learned potentials' searches over translations and the number of the wire's formula units, with the lowest forms relaxed in r²SCAN. The orientation and termination were chosen, and the interface was kept sharp.", "antisites": "The clean interface already has Ru on sites of the crystal's Al (2.4 to 2.6 Å from the plane). Sites here are named by their atoms in the clean cell. So a guest or vacancy in such an atom's place is really on the other sublattice, and its binding includes that antisite's removal, while the other element in its place restores the crystal's order.", "notes_on_the_results": {"doubts": ["It has an electronic state 0.10 eV a cell below the one in which it was relaxed."]}}, "doubts": ["Some of these results are doubtful; see the notes after them."], "in_the_perfect_crystal": [{"form": "in place of Al", "r²SCAN": {"site_without_the_guest": {"neighbours": "8 Ru at a mean 2.58 Å and 6 Al at a mean 2.98 Å", "Voronoi_volume_A3": 13.3}, "guest_to_neighbours_A": {"Ru": [2.59, 2.59, 2.59, 2.59, 2.59, 2.59, 2.59, 2.59], "Al": [3.0, 3.0, 3.0, 3.0, 3.0, 3.01]}, "guest_Voronoi_volume_A3": 13.4, "largest_move_of_the_host_A": 0.03, "guest_Bader_charge_e": 0.9}}], "at_the_interface": [{"form": "in place of Al, 2.6 Å from the plane", "such_places_per_nm2": 0.79, "r²SCAN": {"site_without_the_guest": {"neighbours": "7 Ru at a mean 2.57 Å and 6 Al at a mean 3.06 Å", "Voronoi_volume_A3": 14.6}, "guest_to_neighbours_A": {"Ru": [2.43, 2.46, 2.51, 2.58, 2.69, 2.7, 2.71], "Al": [2.9, 2.91, 2.95, 3.04, 3.09, 3.53]}, "guest_Voronoi_volume_A3": 14.7, "largest_move_of_the_host_A": 0.1, "guest_Bader_charge_e": 0.8, "segregation_energy_eV": 0.49}}, {"form": "in place of Al, 2.6 Å from the plane", "such_places_per_nm2": 0.79, "r²SCAN": {"site_without_the_guest": {"neighbours": "7 Ru at a mean 2.55 Å, 6 Al at a mean 3.18 Å and 2 O at a mean 3.56 Å", "Voronoi_volume_A3": 14.6}, "guest_to_neighbours_A": {"Ru": [2.38, 2.47, 2.48, 2.55, 2.63, 2.66, 2.7], "Al": [2.91, 3.01, 3.09, 3.3, 3.4, 3.41]}, "guest_Voronoi_volume_A3": 14.6, "largest_move_of_the_host_A": 0.15, "guest_Bader_charge_e": 0.8, "segregation_energy_eV": 0.68}}, {"form": "in place of Al, 2.6 Å from the plane (the roomiest site)", "such_places_per_nm2": 0.79, "r²SCAN": {"site_without_the_guest": {"neighbours": "7 Ru at a mean 2.65 Å and 5 Al at a mean 3.15 Å", "Voronoi_volume_A3": 17.2}, "guest_to_neighbours_A": {"Ru": [2.52, 2.56, 2.56, 2.56, 2.56, 2.6, 3.07], "Al": [2.97, 3.0, 3.02, 3.26, 3.55, 3.66]}, "guest_Voronoi_volume_A3": 17.2, "largest_move_of_the_host_A": 0.08, "guest_Bader_charge_e": 0.83, "segregation_energy_eV": 0.69}}, {"form": "in place of Al, 2.8 Å from the plane", "such_places_per_nm2": 0.79, "r²SCAN": {"site_without_the_guest": {"neighbours": "6 Ru at a mean 2.55 Å, 6 Al at a mean 2.83 Å and 1 O at a mean 3.23 Å", "Voronoi_volume_A3": 13.7}, "guest_to_neighbours_A": {"Ru": [2.42, 2.48, 2.51, 2.59, 2.6, 2.72], "Al": [2.7, 2.85, 2.87, 2.89, 2.92, 2.95], "O": [3.24]}, "guest_Voronoi_volume_A3": 13.9, "largest_move_of_the_host_A": 0.09, "guest_Bader_charge_e": 0.54, "segregation_energy_eV": 0.84}}, {"form": "in place of Al, 0.3 Å from the plane (the tightest site)", "such_places_per_nm2": 0.79, "r²SCAN": {"site_without_the_guest": {"neighbours": "3 O at a mean 1.99 Å", "Voronoi_volume_A3": 12.7}, "guest_off_that_site_A": 0.39, "guest_to_neighbours_A": {"O": [2.14, 2.39, 2.48], "Ru": [2.35, 2.44, 2.72, 2.73], "Al": [2.9, 3.04, 3.29, 3.42]}, "guest_Voronoi_volume_A3": 14.0, "largest_move_of_the_host_A": 0.21, "guest_Bader_charge_e": 1.16, "segregation_energy_eV": 1.03}}, {"form": "in place of Al, 0.6 Å from the plane", "such_places_per_nm2": 0.79, "r²SCAN": {"site_without_the_guest": {"neighbours": "1 O at a mean 1.89 Å and 6 Ru at a mean 2.65 Å", "Voronoi_volume_A3": 15.4}, "guest_to_neighbours_A": {"O": [2.17], "Ru": [2.4, 2.48, 2.49, 2.6, 2.65, 2.75], "Al": [2.97, 3.19]}, "guest_Voronoi_volume_A3": 15.5, "largest_move_of_the_host_A": 0.65, "guest_Bader_charge_e": 0.92, "segregation_energy_eV": 1.05}}], "lowest_form": {"segregation_energy_eV": {"r²SCAN": 0.49, "PBEsol": 0.41, "RPBE": 0.42}, "agreement": "The methods agree on the sign. In r²SCAN, PBEsol and RPBE the guest prefers the bulk. They span 0.08 eV, or 16% of the largest."}, "cohesion": {"method": "The cell is parted between its two materials by 13 Å of vacuum, with a dipole correction, and relaxed. The change in the work of separation is the guest's energy on the faces less that in its lowest form at the interface (Rice and Wang's measure), so a positive one strengthens it and a negative one embrittles it. This is ideal brittle parting, with no plasticity, and it matters only as far as the guest gathers there. r²SCAN relaxed 3 of the potential's forms on the faces. The two materials stay joined at the cell's second interface.", "lab_check": "This sort missed its lab check, of the sign of a guest's effect on adhesion. With the guest in the lowest form that counted on either face, r²SCAN (in some cases r²SCAN+rVV10) had the right sign in 12 of 13 cases where it lowers a measured adhesion, and in 6 of 11 where it raises one (3 of 11 before we found values on oxides' faces unsound, and stopped counting them). With the guest kept on the wire's face those were 9 of 13 and 9 of 11. Most of the measurements are loose, and a bare face can be far more reactive than a real one.", "doubts": ["The bare oxygen-rich face is far more reactive than a real one, and the lowest way of pairing its oxygens wasn't searched for.", "Some of these results are doubtful; see the notes after them."], "with_the_guest_on_the_face_of_the_wire": {"form": "in place of Al, 1.9 Å beneath the outermost plane of the face of RuAl", "r²SCAN": {"site_without_the_guest": {"neighbours": "7 Ru at a mean 2.57 Å and 5 Al at a mean 2.94 Å", "Voronoi_volume_A3": 14.5}, "guest_to_neighbours_A": {"Ru": [2.44, 2.51, 2.51, 2.63, 2.65, 2.66, 2.66], "Al": [2.89, 2.89, 2.93, 3.09, 3.09]}, "guest_Voronoi_volume_A3": 14.8, "largest_move_of_the_host_A": 0.09, "guest_Bader_charge_e": 0.84, "change_in_work_function_eV": 0.01, "segregation_energy_eV": 0.51}, "change_in_work_of_separation_eV_per_guest": {"r²SCAN": 0.02, "PBEsol": 0.04, "RPBE": 0.02}, "at_this_coverage": {"r²SCAN": {"J_m2": 0.0, "percent_of_the_clean_work": 0.0}}, "agreement": "In r²SCAN, PBEsol and RPBE the value is within 0.05 eV of zero."}, "with_the_guest_on_the_face_of_the_other_material": "No value is given. That parting may be the easier one.", "notes_on_the_results": {"doubts": ["In r²SCAN and RPBE, on the faces, the cell without the guest is magnetic, which may be an artefact.", "The clean RuAl parts more easily within itself, so this isn't where the joint would break, and its own atoms may also gain by staying on the other face.", "So its faces are metastable, and the value of a guest that disturbs them is unsure by up to about 1.3 eV."]}}, "structure": {"about": "The lowest form at the interface, relaxed in r²SCAN, in Å, from the guest outwards. The interface is normal to z.", "cell": [[0.0, 8.436, 0.0], [-14.914, 0.0, 0.0], [-0.48, -0.466, 24.499]], "atoms": "Mo 0.00 0.00 0.00; Ru -1.71 -0.17 1.72; Ru 1.30 -2.08 -0.13; Ru 1.33 2.13 -0.02; Ru 1.29 0.01 -2.24; Ru -1.76 -0.01 -2.03; Ru -1.71 -2.08 -0.15; Ru -1.80 2.03 -0.13; Al -0.29 2.28 1.78; Al 2.89 0.12 -0.30; Al -0.08 -2.12 2.06; Al -0.20 2.08 -2.21; Al -0.20 -2.10 -2.25; Ru -3.50 -0.03 0.01; Al 2.67 -1.36 1.88; O 1.29 -1.43 3.17; Al 2.91 1.93 1.98; O 2.88 0.32 2.91; Al 2.82 2.12 -2.21; Al 2.79 -2.10 -2.27; Ru -0.29 -4.18 0.00; Al -2.98 2.18 2.26; Al -0.25 -0.01 -4.32; Al -3.26 -2.17 1.91; O -1.39 2.74 3.17; Al -3.24 2.08 -2.23; Al -3.21 -2.14 -2.22; Si 1.83 -0.19 4.08; O -2.91 0.74 3.36; Ru 4.15 -2.05 0.03; O -0.10 -3.53 3.07; O 0.73 0.89 4.57; Ru 1.25 4.20 -2.11; Ru 4.33 0.00 -2.26; Ru 4.41 2.15 0.03; Ru 1.28 2.09 -4.30; Ru -1.67 4.18 -2.12; Ru 1.28 -2.12 -4.33; Ru -1.70 2.10 -4.28; Al 2.83 4.21 -0.04; Ru -1.71 -2.15 -4.27; Ru -2.87 4.21 0.14; Al 2.79 -0.01 -4.34; Ru -4.73 2.13 0.10; Ru -4.74 -0.04 -2.19; Ru -4.76 -2.24 -0.06; Al -3.17 -0.02 -4.32; O 3.00 3.02 3.34; Si -3.71 -0.37 4.22; O -4.41 -1.44 3.21; Al 5.76 -0.06 -0.07; Si -0.87 3.99 4.10; O -2.69 -1.14 5.22; Al -0.18 4.20 -4.29; O 2.59 -0.77 5.38; Ru -6.09 -0.05 -0.05; Si 0.46 1.91 5.83; O 0.10 3.37 5.23; Ru 4.20 4.23 -2.23; Ru -4.69 3.94 1.75; Al 5.58 -2.42 2.00; O -2.11 -3.68 4.82; Ru 4.25 2.10 -4.35; Ru 4.26 -2.12 -4.33; Al 5.75 -2.11 -2.17; O 3.38 -3.13 4.59; Al 5.74 2.12 -2.28; Ru 1.28 -0.03 -6.42; Ru -4.61 4.18 -2.03; Al 2.75 4.21 -4.34; Ru -1.73 -0.01 -6.42; Ru -4.70 2.06 -4.28; Al -6.05 -1.81 2.19; Ru -4.69 -2.12 -4.28; Al -0.24 -2.11 -6.42; Si -2.13 -2.48 5.92; Al -0.19 2.07 -6.44; Al -3.22 4.19 -4.30; O 5.75 -1.44 3.41; Al -6.19 2.12 -2.18; O -0.63 -2.25 6.48; O -0.77 1.38 6.73; Al -6.22 -2.17 -2.21; Si 4.08 3.97 4.02; Al -6.52 1.46 2.04; Si 3.07 -2.22 5.90; O -4.83 0.43 5.08; Al 6.06 2.94 1.99; Al 5.70 -4.11 -0.28; O 1.82 2.03 6.69; Al 5.76 -0.01 -4.36; Al 2.73 2.10 -6.43; O 5.29 -4.10 2.92; Al 2.79 -2.13 -6.46; Ru 7.16 2.08 -0.07; Al -3.18 -2.14 -6.42; Al -3.22 2.10 -6.43; O -3.30 2.10 6.42; O 5.88 0.88 4.61; Ru 7.25 -2.12 0.05; O -6.92 -0.07 3.07; Al -6.21 -0.03 -4.34; Ru 7.27 -0.01 -2.16; O -6.00 -3.45 3.14; Al -6.38 4.19 -0.11; O 1.92 -2.86 6.85; Ru 4.24 -0.01 -6.43; Ru 1.24 4.21 -6.44; Ru -1.67 4.18 -6.38; O 4.83 3.23 5.24; Si -4.81 1.81 5.92; Si 6.74 -0.41 4.10; Ru -4.66 -0.03 -6.43; O -5.39 3.02 4.99; Si -2.17 1.67 7.51; Si 0.48 -2.67 7.59; O 4.34 1.22 6.83; Si 5.44 1.86 5.83; Al 5.72 4.20 -4.30; O 4.45 -2.04 6.71; O -3.08 -2.92 7.16; Si 2.99 1.49 7.66; Al -0.24 -0.01 -8.48; O -7.38 2.72 3.23; Al -6.14 4.20 -4.28; Si -6.53 3.83 4.14; Ru 7.24 4.20 -2.23; Ru 7.23 -2.13 -4.30; O -2.58 0.30 8.29; Ru 7.26 2.09 -4.31; O 2.56 0.10 8.35; Ru 4.25 4.19 -6.42; O 0.55 -1.50 8.70; O -5.54 -2.43 6.48; Al 5.74 -2.13 -6.43; Al 5.75 2.08 -6.44; Ru 1.24 -2.12 -8.55; Ru -1.72 2.08 -8.55; Ru 1.30 2.07 -8.63; Ru -4.69 4.20 -6.39; Al 2.79 -0.03 -8.54; Ru -1.70 -2.12 -8.59; Al -6.15 2.09 -6.42; Al -3.20 -0.03 -8.58; Al -6.18 -2.12 -6.42; O -2.02 2.87 8.58; O 0.08 -4.04 8.35; O -7.49 -1.09 5.40; O -5.71 1.56 7.23; Si -4.56 -2.67 7.74; Al -0.22 4.20 -8.57; Si 1.52 -0.45 9.45; Si -7.11 -2.48 6.10; Ru 7.25 -0.02 -6.44; O 6.75 2.24 6.68; O 3.20 2.57 8.85; Ru 4.21 2.12 -8.55; O -7.44 -3.78 5.19; Al 2.70 4.22 -8.48; Ru 4.30 -2.17 -8.62; Si 5.41 -2.54 7.91; Al -3.09 4.23 -8.42; O -4.56 -1.38 8.72; Ru -4.67 -2.16 -8.56; Si -3.56 -0.32 9.42; Ru -4.70 2.17 -8.68; O 0.65 0.75 10.08; Al 5.68 0.02 -8.46; Si -1.02 3.83 9.41; Al -6.11 -0.02 -8.48; Ru 7.24 4.20 -6.36; O 6.94 -2.64 7.45; O 4.95 -4.00 8.39; Ru 1.19 0.07 -10.56; O 5.36 -1.48 9.12; O -5.07 -3.97 8.55; Ru -1.46 -0.08 -10.68; Si -7.18 1.74 7.85; Al -0.28 2.37 -10.52; O -1.80 -3.37 10.09; Al -0.21 -2.39 -10.59; O 2.33 -1.11 10.67; Al 2.69 -1.97 -10.47; Si 4.00 3.79 9.52; O -4.42 0.88 10.06; O -2.75 -1.05 10.62; O -0.37 3.01 10.63; Al 5.80 4.17 -8.44; O 7.18 0.35 8.45; O 3.01 -3.53 10.10; Al -3.07 1.81 -10.59; Al -3.23 -1.96 -10.61; Al -6.27 4.25 -8.41; Ru 7.20 -2.07 -8.59; Al 2.85 1.99 -10.85; Ru 7.30 2.06 -8.54; Si 0.34 1.74 11.31; Ru 4.33 -0.04 -10.62; Si 6.32 -0.30 9.65; Ru 1.48 4.18 -10.72; O 5.37 0.80 10.33; Ru -4.83 -0.01 -10.65; Ru -2.02 4.20 -10.73; Si -2.19 -2.40 11.33; O -7.13 2.84 9.02; Si 2.86 -2.48 11.33; Ru 4.28 4.17 -10.44; Ru -4.70 4.06 -10.35; Si -6.10 3.91 9.65; Al 5.79 2.05 -10.42; O -0.08 1.43 -12.05; O -0.51 -1.51 -12.16; O 4.93 3.31 10.76; Al -6.10 -2.26 -10.55; Si -4.70 1.80 11.35; Al 5.67 -2.20 -10.89; O 1.61 2.29 12.16; O -5.28 3.22 10.85; O 2.28 -2.61 -12.10; Ru 7.20 -0.13 -10.43; Al -6.37 2.07 -10.84; Si 5.26 1.92 11.48; O -2.76 -2.71 -12.19; O -2.92 2.55 -12.23; O -6.98 -3.32 10.27; O 4.58 1.99 -11.91; O 4.19 -2.12 12.18; O -7.58 -0.84 10.77; O -5.30 -1.61 -12.15; O -5.32 1.53 -12.20; Ru 7.22 4.21 -10.52; Si -7.08 -2.22 11.42; O 7.26 -2.23 -11.89; O 7.02 2.45 -12.02"}, "notes_on_the_results": {"doubts": ["In r²SCAN, at the interface, the final single point has forces of up to 0.25 eV/Å, so the form may lie somewhat lower.", "In r²SCAN and RPBE, at the interface, the cell without the guest is magnetic, which may be an artefact."]}, "run_times": ["relaxations with the learned potential PET-MAD, which propose the guest's sites, 3 runs (128 to 234 atoms): 44 to 807 s each on 16 vCPUs (AMD EPYC, Intel Xeon).", "r²SCAN relaxation, 2 runs (128 atoms): 141 to 159 s each on 8 vCPUs (AMD EPYC).", "r²SCAN single point, with a search for lower electronic states, in the DFT code, 10 runs (128 to 234 atoms): 33 to 217 s each on one H100.", "r²SCAN single point, with a search for lower electronic states, in the DFT code (128 atoms): 462 s on 16 vCPUs (AMD EPYC 9755).", "PBEsol stresses of the perfect crystal, for its lattice, in the DFT code (2 atoms): 5 s on 16 vCPUs (AMD EPYC).", "PBEsol single point, with a search for lower electronic states, in the DFT code, 5 runs (128 to 234 atoms): 21 to 64 s each on one H100.", "PBEsol single point, with a search for lower electronic states, in the DFT code (128 atoms): 25 s on one H200.", "RPBE stresses of the perfect crystal, for its lattice, in the DFT code (2 atoms): 5 s on 16 vCPUs (AMD EPYC).", "RPBE single point, with a search for lower electronic states, in the DFT code, 5 runs (128 to 234 atoms): 23 to 81 s each on one H100.", "RPBE single point, with a search for lower electronic states, in the DFT code (128 atoms): 24 s on one H200.", "r²SCAN relaxation, 10 runs (234 atoms): 197 to 560 s each on 16 vCPUs (AMD EPYC, Intel Xeon).", "r²SCAN single point, with a search for lower electronic states, in the DFT code (234 atoms): 1,563 s on 32 vCPUs (AMD EPYC).", "r²SCAN relaxation, 3 runs (234 atoms): 24 to 91 s each on one H100.", "PBEsol single point, with a search for lower electronic states, in the DFT code (234 atoms): 530 s on 32 vCPUs (Intel Xeon).", "RPBE single point, with a search for lower electronic states, in the DFT code (234 atoms): 902 s on 32 vCPUs (AMD EPYC).", "r²SCAN relaxation, in which at least one calculation stopped for want of memory, 4 runs: 437 to 1,284 s each on 16 vCPUs (AMD EPYC, Intel Xeon 6975P-C).", "r²SCAN relaxation, 3 runs (234 atoms): 1,148 to 1,482 s each on 32 vCPUs (AMD EPYC, Intel Xeon)."]}